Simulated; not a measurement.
{"formula": "LaNbRh2Sb2", "space_group": "Pmn2_1", "property": "Bader charges", "method": {"name": "r²SCAN, with Bader's analysis of the density", "program": "our DFT code", "known_error": "In our tests on over 100 crystals, our DFT code's and VASP's mean charges of an element differed by 0.01 e in the median, and by about 0.3 e at most, in perchlorates, where our DFT code's match a calculation with all the electrons."}, "notes": ["Sites are numbered by element in the order of the structure's list, and are given only where an element's atoms differ by 0.05 e or more.", "A Bader charge is not an oxidation state: in a salt it's usually smaller, and in an alloy it also counts how the atoms share the space.", "Our own script averages the atoms' charges, and gives any maximum of the density on a bond between two like atoms of a non-metal or metalloid to those atoms.", "The values leave out spin–orbit coupling."], "caution": "The crystal's structure or ground state is in some doubt; see the notes after the results.", "structure": {"cell": {"a": 4.495, "b": 9.307, "c": 6.503}, "sites": [["La", "2a", 0, 0.1183, 0], ["Nb", "2a", 0, 0.614, 0.0074], ["Rh", "2a", 0, 0.3961, 0.2682], ["Rh", "2a", 0, 0.828, 0.2224], ["Sb", "2a", 0, 0.1499, 0.4961], ["Sb", "2a", 0, 0.6174, 0.5198]], "relaxed_in": "r²SCAN", "starting_structure": "a calculated one from the Open Quantum Materials Database"}, "values": {"mean_charges_e": {"La": 1.46, "Nb": 1.37, "Rh": -1.06, "Sb": -0.36}, "charges_of_unlike_sites_e": {"Sb1": -0.51, "Sb2": -0.21}, "mean_basin_volumes_Å3": {"La": 22.1, "Nb": 15.7, "Rh": 21.6, "Sb": 27.5}}, "ground_state": {"method": "r²SCAN", "program": "our DFT code", "energy_above_hull_meV_per_atom": 31, "magnetic_order": "none"}, "notes_on_the_results": {"notes": ["The remaining notes are on the crystal's structure and ground state.", "Without spin–orbit coupling, a narrow gap in r²SCAN of a compound of Sb, Te, Hg or Tl can be too wide as well as too narrow."]}, "run_times": {"this_property": ["Our DFT code, r²SCAN single point with Bader charges (12 atoms, 140 k-points): 58 s on 4 vCPUs (AMD EPYC)."]}}